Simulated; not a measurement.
{"formula": "Rb2Y2NpS6", "space_group": "C2/m", "property": "Mössbauer parameters", "of": {"nucleus": "237Np"}, "method": {"name": "r²SCAN+rVV10", "program": "dft", "known_error": "In our tests its isomer shifts missed 6 measured ones by 6 mm/s on average, of a range of 92."}, "notes": ["The parameters are for atoms at rest. They are calculated with harder PAW data than usual. Velocities are for the γ ray of 59.54 keV. The coupling is eQVzz, for the ground level's tabulated quadrupole moment Q of +3886 mb (Stone, IAEA, INDC(NDS)-0833, 2021).", "The isomer shift is against NpAl₂, from the density at the nucleus by a straight line that is fitted to the measured shifts of 6 sites. So few sites, of which only one is in a metal, make the known error itself unsure. The one of Np(VI) was missed by 16 mm/s when it was left out of the fit. We haven't compared this nucleus's calculated couplings with measured ones.", "Spin–orbit coupling is left out, which can move the gradients at and beside Np. In our tests it moved some heavy elements' by next to nothing, and Bi's in Bi₂Se₃ by over half.", "The gradients are those of the magnetic state, whose order, uneven filling of the orbitals or slight distortion can give a site a gradient or an asymmetry that the structure's symmetry forbids.", "The remaining notes are on the crystal's structure and ground state.", "A partly filled 5f shell has several states in r²SCAN, and a calculation can end in one that is up to 0.1 eV per atom above the lowest, with another gap and another ranking of the magnetic orders.", "The ground state's moments on neptunium are the spins alone, without the orbital moments that spin–orbit coupling brings. The real moments on neptunium, and their order, may be quite different, or they may vanish.", "r²SCAN puts the filled 5f levels of neptunium too high and the empty ones too low, so the real gap may be much wider than r²SCAN's.", "With spin–orbit coupling a gap in r²SCAN+rVV10 is usually too narrow, so it needn't be nearer the real one than the gap without.", "r²SCAN+rVV10 can choose the wrong magnetic order, or give one to a crystal that really has none."], "structure": {"cell": {"a": 6.939, "b": 12.005, "c": 8.094, "beta": 106.87}, "sites": [["Rb", "4g", 0, 0.1689, 0], ["Y", "4h", 0, 0.3338, 0.5], ["Np", "2c", 0, 0, 0.5], ["S", "4i", 0.2634, 0, 0.3111], ["S", "8j", 0.2276, 0.1648, 0.6889]], "relaxed_in": "r²SCAN+rVV10", "starting_structure": "a calculated one from the Alexandria database"}, "values": {"sites": {"Np": {"isomer_shift_mm_per_s": -5, "quadrupole_coupling_mm_per_s": null}}}, "ground_state": {"method": "r²SCAN+rVV10", "program": "dft", "energy_above_hull_meV_per_atom": 3, "magnetic_order": "antiferromagnetic"}, "notes_on_the_results": {"notes": ["At Np the calculation gives a quadrupole coupling eQVzz of +36.91 mm/s, from Vzz = +18.9 at 54° to its shortest bond (to S) and η = 0.87, with Vzz in 10²¹ V/m².", "No quadrupole coupling is given as a value, since the f shell may be partly filled, and this calculation can't be relied on for which of its orbitals are filled.", "No hyperfine field is given, since at Np it usually comes mostly from the 5f electrons' orbital moment, which needs spin–orbit coupling."]}, "run_times": {"this_property": ["r²SCAN+rVV10 single point with electric field gradients (22 atoms, 60 k-points, spin-polarised, 800 eV cutoff): 6.3 min on 16 vCPUs (AMD EPYC)."]}}